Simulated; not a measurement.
{"formula": "Tl2PbHfS4", "space_group": "C2/c", "property": "orbital make-up of the electronic states", "method": {"name": "r²SCAN+rVV10, with Löwdin's projections of the states", "program": "our DFT code", "known_error": "In our tests on 61 crystals, our DFT code and VASP agreed within 0.05 eV on a centre and 1 point on a share nine times in ten, but another choice of orbitals often changes a share by 10 to 60% of itself, and typically moves a centre by 0.1 eV, or by 0.3 for an early metal's d and 0.7 for a metal's p."}, "notes": ["Our DFT code projects the states on free atoms' orbitals, made orthogonal by Löwdin's method, and our own script averages over energy, so counts and shares are approximate.", "A shell's centre is the mean energy of the middle 80% of its filled states, over all its element's atoms, and its marks are the means around their 10% and 90% points. Its count includes its share of the bonds, so a formally empty shell has one too.", "Energies are from the valence-band top, and states are counted down to −17 eV. A shell may have gaps between its marks, so its centre is a mean and needn't be a level. Weight in a distant band can pull a mark far out, and the centre too.", "The shares of the highest filled and the lowest empty state are means over any states that are degenerate with them. Those within 0.3 eV can differ, since a flatter band nearby can outweigh that state.", "The rest of the states lies in shells that aren't named, such as most elements' outer s, or in no orbital, as between the atoms. Most metals' empty p shells aren't projected on, so their neighbours' counts and shares take in part of that weight.", "These states are calculated without spin–orbit coupling, which would split Hf 5d, Pb 6p and Tl 6p.", "The remaining notes are on the crystal's structure and ground state.", "Without spin–orbit coupling, the gap in r²SCAN+rVV10 of a compound of Pb, Bi or Po can be far wider than the real one, as it is in PbTe and Bi₂Te₃.", "With spin–orbit coupling a gap in r²SCAN+rVV10 is usually too narrow, so it needn't be nearer the real one than the gap without."], "values": {"filled_shells": {"Tl 6s": {"electrons_per_atom": 1.9, "centre_eV": -4.67, "lower_mark_eV": -6.4, "upper_mark_eV": -1.3}, "Tl 6p": {"electrons_per_atom": 0.9, "centre_eV": null, "lower_mark_eV": null, "upper_mark_eV": -1.6}, "Pb 6s": {"electrons_per_atom": 1.9, "centre_eV": -7.09, "lower_mark_eV": -9.6, "upper_mark_eV": -1.2}, "Pb 6p": {"electrons_per_atom": 1.5, "centre_eV": null, "lower_mark_eV": null, "upper_mark_eV": -2.0}, "Hf 5d": {"electrons_per_atom": 2.6, "centre_eV": null, "lower_mark_eV": null, "upper_mark_eV": -1.4}, "S 3p": {"electrons_per_atom": 4.7, "centre_eV": -2.75, "lower_mark_eV": -5.1, "upper_mark_eV": -1.1}}, "shares_within_0.3_eV_of_the_valence_band_top_percent": {"S 3p": 74, "Tl 6s": 18, "Hf 5d": 2, "Tl 6p": 2, "Pb 6p": 1, "the rest": 2}, "shares_within_0.3_eV_of_the_conduction_band_bottom_percent": {"Tl 6p": 51, "Pb 6p": 22, "S 3p": 9, "Tl 6s": 2, "Hf 5d": 2, "the rest": 15}, "shares_of_the_highest_filled_state_percent": {"S 3p": 78, "Tl 6s": 19, "Tl 6p": 1, "Pb 6p": 1, "the rest": 2}, "shares_of_the_lowest_empty_state_percent": {"Tl 6p": 53, "Pb 6p": 23, "S 3p": 7, "Tl 6s": 1, "the rest": 16}}, "structure": {"cell": {"a": 15.463, "b": 8.229, "c": 6.722, "beta": 109.24}, "sites": [["Tl", "8f", 0.2491, 0.1257, 0.2307], ["Pb", "4e", 0, 0.8769, 0.25], ["Hf", "4e", 0, 0.3791, 0.25], ["S", "8f", 0.0958, 0.3976, 0.0029], ["S", "8f", 0.1068, 0.1639, 0.4635]], "relaxed_in": "r²SCAN+rVV10", "starting_structure": "a measured one from the Crystallography Open Database"}, "ground_state": {"method": "r²SCAN+rVV10", "program": "our DFT code", "energy_above_hull_meV_per_atom": 0, "magnetic_order": "none"}, "notes_on_the_results": {"notes": ["Part of Tl 6p lies far down, among the s bands, which pull its lower mark down to −12.9 eV, and can pull its centre too, which comes out at −5.28 eV, so neither is given as a value.", "Part of Pb 6p lies far down, among the s bands, which pull its lower mark down to −12.8 eV, and can pull its centre too, which comes out at −4.65 eV, so neither is given as a value.", "Part of Hf 5d lies far down, among the s bands, which pull its lower mark down to −12.0 eV, and can pull its centre too, which comes out at −4.09 eV, so neither is given as a value."]}, "run_times": {"this_property": ["Our DFT code, r²SCAN+rVV10 single point with density of states (16 atoms, 4×4×4 k-mesh, 576-point k-mesh for the density of states): 43 s on 16 vCPUs (AMD EPYC)."]}}